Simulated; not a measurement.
{"formula": "Ba4Ru3O10", "space_group": "Cmce", "property": "relaxed structure and ground state", "method": {"name": "PBEsol", "program": "dft", "in_general": "The crystal is relaxed with density functional theory in a plane-wave PAW code, using PBEsol, a GGA functional, with spin. DFT starts from a learned potential's guess (PET-MAD or PET-OMat) where that lies near the starting structure, and from the starting structure too where the guess goes far. A few collinear magnetic orders are tried wherever a moment survives, and the relaxation keeps the starting symmetry unless such an order lowers it. All this is at 0 K, for perfectly ordered crystals, without zero-point energy, spin–orbit coupling, a Hubbard U or long-range dispersion forces.", "caveats": ["The ground state's runs didn't search the filling of the open d or f shell, so a state of lower energy, perhaps with a gap, may have been missed."]}, "values": {"volume_Å3_per_atom": 14.34, "density_g_per_cm3": 6.9, "formation_energy_eV_per_atom": -2.015, "band_gap_eV": 0.0, "magnetic_order": "antiferromagnetic", "net_spin_moment_μB_per_formula_unit": 0.0, "largest_atomic_spin_moment_μB": 0.66}, "structure": {"cell": {"a": 5.708, "b": 13.175, "c": 12.967}, "sites": [["Ba", "8f", 0, 0.0361, 0.3618], ["Ba", "8f", 0, 0.2387, 0.1095], ["Ru", "4a", 0, 0, 0], ["Ru", "8f", 0, 0.1246, 0.8498], ["O", "8e", 0.25, 0.3747, 0.25], ["O", "8f", 0, 0.0345, 0.1532], ["O", "8f", 0, 0.2295, 0.3561], ["O", "16g", 0.2301, 0.1107, 0.965]], "relaxed_in": "PBEsol", "starting_structure": "a calculated one from the Materials Project", "before_relaxation": {"space_group": "Cmce", "cell": {"a": 5.823, "b": 13.325, "c": 13.107}, "sites": [["Ba", "8f", 0, 0.0352, 0.3616], ["Ba", "8f", 0, 0.2403, 0.1118], ["Ru", "4a", 0, 0, 0], ["Ru", "8f", 0, 0.1233, 0.8515], ["O", "8e", 0.25, 0.3796, 0.25], ["O", "8f", 0, 0.034, 0.1518], ["O", "8f", 0, 0.2334, 0.353], ["O", "16g", 0.2308, 0.1099, 0.9651]]}}, "notes_on_the_results": {"notes": ["Relaxed Ba₄Ru₃O₁₀: space group Cmce, 34 atoms in the primitive cell, 14.34 Å³ per atom, 6.90 g/cm³", "Neighbours: Ba1 has 10 O at 2.55 to 2.94 Å. Ba2 has 11 O at 2.69 to 3.31 Å. Ru1 has 6 O (4 at 2.01 and 2 at 2.04 Å) and 2 Ru at 2.55 Å [RuO₆ octahedron, angles 81 to 99°]. Ru2 has 6 O at 1.92 to 2.10 Å and 1 Ru at 2.55 Å [RuO₆ octahedron, angles 82 to 96°]. O1 has 2 Ru at 1.93 Å (179° apart) and 4 Ba (2 at 2.93 and 2 at 2.94 Å). O2 and O4 have 2 Ru at 2.00 to 2.10 Å (76 to 79° apart) and 4 Ba at 2.69 to 2.90 Å. O3 has 1 Ru at 1.92 Å and 5 Ba (1 at 2.55 and 4 at 2.89 to 3.31 Å). The shortest Ba–Ru distance is 3.40 Å and Ba–Ba 3.71 Å.", "Formation energy: −2.015 eV per atom, from bcc Ba (space group Im-3m), hcp Ru (space group P6_3/mmc) and O₂ molecules.", "Magnetism: antiferromagnetic, with no net moment. Spins are opposed in all of the Ru2–Ru2 pairs at 3.85 Å and in all at 5.09 Å. The spins form alternating (001) layers, 2.6 to 3.9 Å apart. The pairs that O bridges at over 140° are Ru–O–Ru at 3.85 Å (179°), all opposed. The moments within atomic spheres, whose radii are about 0.4 of each atom's shortest bond and so grow with it, are Ru2 ±0.66, O2 ±0.04, O3 ±0.11, O4 ±0.05 μB.", "This is the lowest state found from 13 collinear starts. On the structure relaxed from parallel spins, rougher runs with fewer k-points give the states these energies in meV per magnetic atom, by the share of Ru2–Ru2 pairs that are opposed: this order (all at 3.84 Å, all at 5.08 Å and all at 5.87 Å), −8.0; half at 3.84 Å, none at 5.08 Å and half at 5.87 Å (0.4 μB on Ru), −1.3; parallel (0.5 μB on Ru), 0; none at 3.84 Å, none at 5.08 Å and all at 5.87 Å (0.4 μB on Ru), +0.2. With each relaxed and with the full k-points, this state lies 14.2 meV per magnetic atom below parallel spins. The list leaves out further states, from +6.0 up. The atoms that count as magnetic here are 2/3 of the Ru.", "Band gap (PBEsol): none, or under 0.05 eV, as the valence and conduction bands touch or nearly do. The density of states at the Fermi level, averaged over about 0.1 eV, is 0.34 per eV per atom."]}, "run_times": {"this_calculation": ["The learned potential PET-MAD, first guess at the structure, which DFT may not use (34 atoms): 12 s on 4 vCPUs (AMD EPYC).", "PBEsol single point, 2 runs (34 atoms): 40 s (48 k-points, light settings) and 70 s (24 k-points, spin-polarised) on 4 vCPUs (Intel Xeon).", "PBEsol single point, 15 runs (spin-polarised): from 11 s (34 atoms, 48 k-points, light settings) to 60 s (68 atoms, 54 k-points, light settings) on 16 vCPUs, summing to 7.7 min.", "PBEsol relaxation, 2 runs (34 atoms, 80 k-points, spin-polarised): 84 s (7 steps) and 86 s (8 steps) on 16 vCPUs.", "PBEsol single point with band energies (34 atoms, 180 k-points, bands at 100 k-points, spin-polarised): 1.9 min on 16 vCPUs (AMD EPYC).", "Together these used 3.5 vCPU-hours."]}}